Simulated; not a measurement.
{"formula": "C8H7NdO9", "space_group": "P-1", "property": "Bader charges", "method": {"name": "r²SCAN+rVV10, with Bader's analysis of the density", "program": "our DFT code", "known_error": "In our tests on ten compounds of lanthanides with 4f in the core, our DFT code's charge on the lanthanide was 0.03 to 0.08 e higher than VASP's, and no other element's differed by more."}, "notes": ["Sites are numbered by element in the order of the structure's list, and are given only where an element's atoms differ by 0.05 e or more.", "A Bader charge is not an oxidation state: in a salt it's usually smaller, and in an alloy it also counts how the atoms share the space.", "Our own script averages the atoms' charges, and gives any maximum of the density on a bond between two like atoms of a non-metal or metalloid to those atoms.", "The remaining notes are on the crystal's structure and ground state.", "Nd is calculated as trivalent, with its 4f electrons held in the core, so their moment and levels are left out. Its PAW file is pslibrary's, regenerated with an added f projector that was set by agreement with VASP.", "The gap in r²SCAN+rVV10 is usually too narrow, but the 4f levels that are left out, above all Pr's and Tb's, can really lie inside a wide gap, and make the real one narrower still."], "structure": {"cell": {"a": 7.014, "b": 7.972, "c": 9.227, "alpha": 67.77, "beta": 86.26, "gamma": 83.59}, "sites": [["Nd", "2i", 0.2463, 0.0058, 0.3669], ["H", "2i", 0.0445, 0.6765, 0.2444], ["H", "2i", 0.2355, 0.6988, 0.038], ["H", "2i", 0.253, 0.4578, 0.9045], ["H", "2i", 0.3307, 0.0879, 0.8633], ["H", "2i", 0.3571, 0.4457, 0.5848], ["H", "2i", 0.4205, 0.7712, 0.7249], ["H", "2i", 0.422, 0.358, 0.1704], ["C", "2i", 0.0331, 0.1964, 0.9981], ["C", "2i", 0.0818, 0.2897, 0.8274], ["C", "2i", 0.1126, 0.6455, 0.7027], ["C", "2i", 0.2001, 0.4557, 0.7961], ["C", "2i", 0.2353, 0.1257, 0.6405], ["C", "2i", 0.2558, 0.1968, 0.7667], ["C", "2i", 0.3585, 0.3748, 0.712], ["C", "2i", 0.4383, 0.6578, 0.234], ["O", "2i", 0.0624, 0.3122, 0.2822], ["O", "2i", 0.0754, 0.0967, 0.6047], ["O", "2i", 0.1401, 0.7773, 0.9506], ["O", "2i", 0.1587, 0.102, 0.0896], ["O", "2i", 0.2319, 0.7511, 0.6148], ["O", "2i", 0.3232, 0.7563, 0.2853], ["O", "2i", 0.388, 0.0993, 0.5668], ["O", "2i", 0.3939, 0.5933, 0.1367], ["O", "2i", 0.4678, 0.2288, 0.2166]], "relaxed_in": "r²SCAN+rVV10", "starting_structure": "a measured one from the Crystallography Open Database"}, "values": {"mean_charges_e": {"Nd": 2.38, "H": 0.33, "C": 0.86, "O": -1.28}, "charges_of_unlike_sites_e": {"H1": 0.11, "H2": 0.66, "H3": 0.08, "H4": 0.1, "H5": 0.07, "H6": 0.63, "H7": 0.64, "C1": 1.68, "C2": -0.01, "C3": 1.74, "C4": 0.0, "C5": 1.7, "C6": 0.01, "C7": 0.01, "C8": 1.73, "O1": -1.28, "O2": -1.3, "O3": -1.24, "O4": -1.28, "O5": -1.3, "O6": -1.31, "O7": -1.3, "O8": -1.27, "O9": -1.26}, "mean_basin_volumes_Å3": {"Nd": 15.7, "H": 4.0, "C": 6.2, "O": 15.3}}, "ground_state": {"method": "r²SCAN+rVV10", "program": "our DFT code", "energy_above_hull_meV_per_atom": 126, "magnetic_order_without_4f_moments": "none"}, "notes_on_the_results": {"notes": ["The basins leave out 2% of the cell, where the density is under 0.001 electrons per bohr³."]}, "run_times": {"this_property": ["Our DFT code, r²SCAN+rVV10 single point with Bader charges (50 atoms, 96 k-points): 50 s on 16 vCPUs (AMD EPYC)."]}}